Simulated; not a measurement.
{"formula": "Sc2S3", "space_group": "C2/c", "property": "orbital make-up of the electronic states", "method": {"name": "r²SCAN, with Löwdin's projections of the states", "program": "our DFT code", "known_error": "In our tests on 61 crystals, our DFT code and VASP agreed within 0.05 eV on a centre and 1 point on a share nine times in ten, but another choice of orbitals often changes a share by 10 to 60% of itself, and typically moves a centre by 0.1 eV, or by 0.3 for an early metal's d and 0.7 for a metal's p."}, "notes": ["Our DFT code projects the states on free atoms' orbitals, made orthogonal by Löwdin's method, and our own script averages over energy, so counts and shares are approximate.", "A shell's centre is the mean energy of the middle 80% of its filled states, over all its element's atoms, and its marks are the means around their 10% and 90% points. Its count includes its share of the bonds, so a formally empty shell has one too.", "Energies are from the valence-band top, and states are counted down to −17 eV. A shell may have gaps between its marks, so its centre is a mean and needn't be a level. Weight in a distant band can pull a mark far out, and the centre too.", "The shares of the highest filled and the lowest empty state are means over any states that are degenerate with them. Those within 0.3 eV can differ, since a flatter band nearby can outweigh that state.", "The rest of the states lies in shells that aren't named, such as most elements' outer s, or in no orbital, as between the atoms. Most metals' empty p shells aren't projected on, so their neighbours' counts and shares take in part of that weight.", "The d shell of Sc is wide enough to take in part of the neighbours' states, so its weight in the filled states can be too high.", "The remaining notes are on the crystal's structure and ground state.", "The gap in r²SCAN is typically 20 to 30% too narrow, by our tests."], "caution": "The crystal's structure or ground state is in some doubt; see the notes after the results.", "structure": {"cell": {"a": 6.487, "b": 10.964, "c": 6.362, "beta": 109.91}, "sites": [["Sc", "4e", 0, 0.2435, 0.25], ["Sc", "4e", 0, 0.588, 0.25], ["S", "4c", 0.25, 0.25, 0], ["S", "8f", 0.2307, 0.4117, 0.5001]], "relaxed_in": "r²SCAN", "starting_structure": "a calculated one from the Alexandria database"}, "values": {"filled_shells": {"Sc 3d": {"electrons_per_atom": 1.6, "centre_eV": null, "lower_mark_eV": null, "upper_mark_eV": -1.2}, "S 3p": {"electrons_per_atom": 4.8, "centre_eV": -2.27, "lower_mark_eV": -3.8, "upper_mark_eV": -0.7}}, "shares_within_0.3_eV_of_the_valence_band_top_percent": {"S 3p": 90, "Sc 3d": 8, "the rest": 2}, "shares_within_0.3_eV_of_the_conduction_band_bottom_percent": {"Sc 3d": 86, "S 3p": 9, "the rest": 6}, "shares_of_the_highest_filled_state_percent": {"S 3p": 97, "Sc 3d": 2, "the rest": 1}, "shares_of_the_lowest_empty_state_percent": {"Sc 3d": 91, "S 3p": 3, "the rest": 6}}, "ground_state": {"method": "r²SCAN", "program": "our DFT code", "energy_above_hull_meV_per_atom": 29, "magnetic_order": "none"}, "notes_on_the_results": {"notes": ["Part of Sc 3d lies far down, among the s bands, which pull its lower mark down to −9.2 eV, and can pull its centre too, which comes out at −2.85 eV, so neither is given as a value.", "The remaining notes are on the crystal's structure and ground state.", "The crystal lies 29 meV per atom above another structure of this formula, one from the Materials Project in space group Fddd."]}, "run_times": {"this_property": ["Our DFT code, r²SCAN single point with density of states (10 atoms, 5×5×5 k-mesh, 1,210-point k-mesh for the density of states): 21 s on 16 vCPUs (AMD EPYC)."]}}